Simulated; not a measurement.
{"property": "core-level binding energies and their shifts (XPS)", "surface": "bare Ru(0001)", "species": "CpH (cyclopentadiene), adsorbed whole. 5 of its C are each bonded to 1 Ru of the surface; 1 of its H is bonded to 1 Ru of the surface.", "structure_from": "r²SCAN+rVV10 in our DFT code relaxed it, after a search with a learned potential. It's the lowest structure found in which the adsorbate stays whole, and its reactions, which may lead lower, weren't searched for. In that functional it lies at -2.69 eV from the clean slab and the free adsorbate.", "series": ["Core levels after adsorption of CpH on the close-packed faces of bare metals, changing the metal", "Core levels after adsorption of CpH on the metals, nitrides and oxides that meet in selective deposition, changing the surface", "Core levels after adsorption of CpH on Ru(0001), changing how the surface is ended"], "slab": "The slab was cut from the bulk crystal, with 4 atomic layers. The lowest 2 are held at the bulk's places. Here its cell has 64 Ru, 5 C and 6 H in all, on 1.01 nm², which makes 0.99 of the added species per nm².", "definition": "A binding energy is the energy that takes one electron out of that atom's core shell, with the other electrons relaxed and the nuclei held, as in the main line of an X-ray photoelectron spectrum (XPS). It counts from the Fermi level. For a shift from a gas, the clean face's work function is added. A shift is this line less the other, so that a positive one is a higher binding energy. Its initial-state part is the change in the depth of the shell's Kohn–Sham level without a hole, and its final-state part is the rest, which is negative where the hole is better screened. Satellites, multiplets and vibrations are left out.", "method": "Plane-wave PAW DFT in VASP 6.6.1, in r²SCAN, RPBE and PBEsol, all on that one structure, with a cutoff of 450 eV, real-space projectors, Gaussian smearing of 0.15 eV, a shifted 3×3 mesh, and the Coulomb kernel cut off across the vacuum. The PAW files are Ru, C and H. Each energy is the difference of two self-consistent total energies, with and without the hole (ΔSCF). The hole is spherical and has no spin, and the rest of the core is frozen. The runs have no spin. The electron goes to the Fermi level. Our own classical correction, for a charge and its mirror image with the calculated dipole, takes out the repulsion of the hole's periodic images. Charges are Bader's, from critic2, and count the hole's own. They're only a rough guide to a shift, since a hole makes its atom's basin swell, and the border between two atoms of one element moves easily. So a species' gain of Bader electrons overstates what the hole draws from the slab, most of all where its atom is bonded to the surface. A bond here is a distance within about 0.4 Å of the sum of two covalent radii.", "scale": "The calculation gives only differences, so each functional is made to match one measured line of each element, which no shift depends on: C 1s at 290.84 eV in CH4 gas (as given by Wang and Chong, 2025); Ru 3d5/2 at 280 eV from the Fermi level in ruthenium (as given by the X-Ray Data Booklet).", "known_errors": "Our lab check was on faces of metals, clean and with atoms or small molecules. r²SCAN missed 19 measured shifts of the substrate's own top atoms by 0.07 eV on average, or 20% of their mean size (RPBE by 0.06 eV and PBEsol by 0.06 eV), and by 0.1 at most, and had the right sign in 15 of the 15 of 0.2 eV or more. It missed 34 binding energies by 0.20 eV on average, or 0.05% (RPBE by 0.26 eV and PBEsol by 0.27 eV), and by 0.7 at most. In a change of those from one species or surface to another it missed by 0.29 eV, or 23% of the changes' mean size. That met our own marks. It had no case like this one, with such a species on this sort of substrate, so these values' errors may be larger. On the molecules by which we chose the PAW files, r²SCAN's shifts differed on average from those of all-electron PySCF, whose whole core relaxes, by 0.05 eV for C (1%; 10 molecules; 0.03 eV in the final-state part alone) and 0.34 eV for Ru (5%; 3 molecules; 0.07 eV in the final-state part alone). In tests on Al, Cu or Ru, a line moved by 0.02 eV on average and 0.07 at most with the holes twice as far apart, at the same coverage (6 holes, in PBEsol); by 0.01 eV on average and 0.02 at most with a finer k-mesh (6 holes, in PBEsol); by 0.04 eV on average and 0.14 at most with a cutoff of 600 eV and exact projectors (6 holes, in r²SCAN). At the top of a tall species the holes' distance moved one by 0.11 eV. No thicker slab of a metal was tested. No shift of a surface species from a free molecule was checked against measurements, and such a one also has the error of the face's vacuum level. The lines are for this coverage, and include the field of the species in the other cells. In three PBEsol tests outside metals, a quarter of the coverage moved a line by 0.14 to 0.37 eV, or 14 to 27% of the species' change to the vacuum level. A line also depends on its structure: bonds 0.02 Å shorter moved one molecule's Hf 4f by 0.22 eV.", "substrate": {"about": "Its own lines are of a hole in a supercell of 96 atoms of the bulk crystal, at the slab's calculated lattice. The scales' crystals have lattices of their own, so even a pure metal's line can differ a little from the one that sets its scale.", "binding_energy_eV": {"Ru 3d5/2": {"r²SCAN": 279.99, "RPBE": 280.0, "PBEsol": 279.99}}, "clean_face's_work_function_eV": {"r²SCAN": 5.05, "RPBE": 4.87, "PBEsol": 5.17}, "work_function_with_the_species_in_r²SCAN_eV": 4.09}, "lines": [{"line": "C 1s", "atom": "C1", "which_is": "C in CpH, bonded to H and 2 C, and to Ru of the surface", "atoms_like_it_with_itself": 4, "bond_lengths_ang": {"H": [1.08], "C": [1.43, 1.52], "surface Ru": [2.17]}, "height_over_the_clean_face's_outermost_heavy_atom_ang": 2.2, "binding_energy_eV": {"r²SCAN": 283.99, "RPBE": 284.02, "PBEsol": 284.12}, "shifts": [{"from": "free CpH's C bonded to H and 2 C (the one at 290.01 eV in r²SCAN, 1.35 and 1.50 Å from its heavy neighbours)", "eV": {"RPBE": -1.08, "PBEsol": -0.86}, "initial-state_part_in_r²SCAN_eV": 1.87, "final-state_part_in_r²SCAN_eV": -2.84}], "in_r²SCAN": {"bader_charge_without_and_with_the_hole_e": [-0.09, -1.14], "species'_gain_of_bader_electrons_with_the_hole": 0.81, "range_of_the_like_atoms'_initial-state_shifts_from_this_one_eV": [-0.01, 0.25], "correction_for_the_hole's_images_already_included_eV": -0.01}}, {"line": "C 1s", "atom": "C2", "which_is": "C in CpH, bonded to 2 H and 2 C, and to Ru of the surface", "atoms_like_it_with_itself": 1, "bond_lengths_ang": {"H": [1.1, 1.14], "C": [1.52, 1.52], "surface Ru": [2.6]}, "height_over_the_clean_face's_outermost_heavy_atom_ang": 2.5, "binding_energy_eV": {"r²SCAN": 284.78, "RPBE": 284.78, "PBEsol": 284.8}, "shifts": [{"from": "free CpH's C bonded to 2 H and 2 C", "eV": {"r²SCAN": -1.11, "RPBE": -1.25, "PBEsol": -1.04}, "initial-state_part_in_r²SCAN_eV": 1.9, "final-state_part_in_r²SCAN_eV": -3.01}], "in_r²SCAN": {"bader_charge_without_and_with_the_hole_e": [-0.02, -1.07], "species'_gain_of_bader_electrons_with_the_hole": 0.69, "correction_for_the_hole's_images_already_included_eV": -0.02}}, {"line": "Ru 3d5/2", "atom": "Ru3", "which_is": "surface Ru bonded to 9 Ru, and to 2 C of the species", "atoms_like_it_with_itself": 2, "bond_lengths_ang": {"Ru": "2.65 to 2.73", "species C": [2.17, 2.25]}, "height_over_the_clean_face's_outermost_heavy_atom_ang": 0.1, "binding_energy_eV": {"r²SCAN": 279.71, "RPBE": 279.74, "PBEsol": 279.74}, "shifts": [{"from": "the substrate's own line", "eV": {"r²SCAN": -0.29, "RPBE": -0.26, "PBEsol": -0.26}, "initial-state_part_in_r²SCAN_eV": -0.32, "final-state_part_in_r²SCAN_eV": 0.03}], "in_r²SCAN": {"bader_charge_without_and_with_the_hole_e": [0.08, -0.22], "correction_for_the_hole's_images_already_included_eV": 0.0}}, {"line": "Ru 3d5/2", "atom": "Ru4", "which_is": "surface Ru bonded to H and 9 Ru, and to C of the species", "atoms_like_it_with_itself": 1, "bond_lengths_ang": {"H": [1.95], "Ru": "2.57 to 2.73", "species C": [2.6]}, "height_over_the_clean_face's_outermost_heavy_atom_ang": 0.0, "binding_energy_eV": {"r²SCAN": 279.71, "RPBE": 279.72, "PBEsol": 279.75}, "shifts": [{"from": "the substrate's own line", "eV": {"r²SCAN": -0.29, "RPBE": -0.28, "PBEsol": -0.25}, "initial-state_part_in_r²SCAN_eV": -0.24, "final-state_part_in_r²SCAN_eV": -0.05}], "in_r²SCAN": {"bader_charge_without_and_with_the_hole_e": [0.04, -0.24], "correction_for_the_hole's_images_already_included_eV": 0.0}}], "agreement_of_the_functionals": {"shifts_whose_sign_they_agree_on": 4, "shifts_whose_sign_they_disagree_on": 0, "their_mean_span": "0.13 eV, or 19% of the shifts' mean size"}, "clean_face's_top_atoms'_binding_energies_in_r²SCAN_eV": ["Ru bonded to 9 Ru, 0.0 Å deep: 279.65", "Ru bonded to 12 Ru, 2.0 Å deep: 280.16"], "structure": {"about": "In Å, with z along the outward normal. The atoms with lines are numbered, and the rest of the species and the slab's nearest atoms follow.", "cell_ang": [[10.788, 0.0, 0.0], [-5.394, 9.343, 0.0], [0.0, 0.0, 20.0]], "atoms": ["C1 0.00 0.00 0.00", "C2 -1.21 0.88 0.26", "Ru3 0.16 -0.60 -2.08", "Ru4 -1.20 1.74 -2.19", "C -0.45 -1.36 -0.05", "C -2.40 -0.02 0.00", "C -1.92 -1.37 -0.06", "H 0.13 -2.20 0.31", "H 0.95 0.26 0.45", "H -1.21 1.23 1.31", "H -1.22 1.90 -0.25", "H -3.35 0.22 0.46", "H -2.49 -2.22 0.31", "Ru -2.56 -0.60 -2.08", "Ru -2.55 2.49 -4.25", "Ru 0.15 2.49 -4.25", "Ru -1.20 0.13 -4.25", "Ru 1.49 0.14 -4.25", "Ru -2.56 4.07 -2.21", "Ru 1.53 1.72 -2.21", "Ru 0.15 4.07 -2.21", "Ru 0.14 -2.19 -4.28", "Ru 2.87 -0.64 -2.21", "Ru -3.93 1.72 -2.21", "Ru -1.20 -2.96 -2.21", "Ru 1.51 -2.97 -2.22", "Ru 1.47 6.37 -2.22", "Ru 5.51 -0.64 -2.21"]}, "run_times": ["the ground state of a slab in VASP, in PBEsol and then RPBE and then r²SCAN (75 atoms): 911 s on 16 vCPUs (AMD EPYC).", "a core hole of a slab in VASP, in PBEsol and then RPBE and then r²SCAN, 4 runs (75 atoms): 989 to 2,677 s each on 16 vCPUs (AMD EPYC, Intel Xeon)."]}